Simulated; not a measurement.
{"formula": "RhPSe", "space_group": "Pmn2_1", "property": "Bader charges", "method": {"name": "r²SCAN, with Bader's analysis of the density", "program": "our DFT code", "known_error": "In our tests on over 100 crystals, our DFT code's and VASP's mean charges of an element differed by 0.01 e in the median, and by about 0.3 e at most, in perchlorates, where our DFT code's match a calculation with all the electrons."}, "notes": ["A Bader charge is not an oxidation state: in a salt it's usually smaller, and in an alloy it also counts how the atoms share the space.", "Our own script averages the atoms' charges, and gives any maximum of the density on a bond between two like atoms of a non-metal or metalloid to those atoms."], "caution": "The crystal's structure or ground state is in some doubt; see the notes after the results.", "structure": {"cell": {"a": 3.648, "b": 4.793, "c": 5.825}, "sites": [["Rh", "2a", 0, 0.225, 0], ["P", "2a", 0, 0.0468, 0.3744], ["Se", "2a", 0, 0.4387, 0.6117]], "relaxed_in": "r²SCAN", "starting_structure": "a calculated one from the Alexandria database"}, "values": {"mean_charges_e": {"Rh": 0.15, "P": 0.13, "Se": -0.28}, "mean_basin_volumes_Å3": {"Rh": 15.4, "P": 15.8, "Se": 19.7}}, "ground_state": {"method": "r²SCAN", "program": "our DFT code", "energy_above_hull_meV_per_atom": 45, "magnetic_order": "none"}, "notes_on_the_results": {"notes": ["The remaining notes are on the crystal's structure and ground state.", "The crystal lies 45 meV per atom above another structure of this formula, one from Alexandria in space group Pca2_1.", "Another structure of this formula, one from the Materials Project in space group P2_13, lies 25 meV per atom below the crystal.", "In r²SCAN, a gap as narrow as this crystal's is often half the real one, or less."]}, "run_times": {"this_property": ["Our DFT code, r²SCAN single point with Bader charges (6 atoms, 360 k-points): 26 s on 4 vCPUs (Intel Xeon)."]}}